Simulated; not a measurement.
{"formula": "Sc2Co2In", "space_group": "Cmmm", "property": "relaxed structure and formation energy", "method": {"name": "r²SCAN", "program": "dft", "known_error": "On magnetic metals in our tests, it missed measured formation enthalpies by 0.08 eV per atom and volumes by 2% on average. Its competing phases and elements may have used any of our builds. Put on one zero, their energies agreed within 0.13 meV per atom in nine of ten, but about one magnetic run in fifty ended in another state."}, "notes": ["A learned potential took the relaxation's first steps, and DFT finished it. No distortion of lower symmetry was looked for, except any that an order of spins or orbitals brings, so the crystal may be unstable against one.", "The hull is built from a list of measured and predicted phases of these elements, in the same method. Most of those were relaxed by a learned potential and then loosely by DFT, which in a few left the potential's cell as it was.", "In our tests the cohesive energies of 22 transition metals missed by 0.4 eV per atom on average, and a compound carries its elements' errors in proportion.", "The states at the Fermi level are averaged over about 0.1 eV.", "The formation energy is relative to hcp Sc (ferromagnetic in r²SCAN, unlike the real metal; the moments lower that metal by about 40 meV per Sc atom), ferromagnetic fcc Co (lower in r²SCAN than its usual form) and tetragonal In.", "r²SCAN puts the magnetic metals Cr, Fe and Co too low in energy beside many of their compounds, so one that has been made can seem unstable, most of all where that element is among its competing phases. In our tests, the formation energies of CoSb, Co₂P, Zr₂Co, HfCo₂, FeGe, FeSi and Cr₃Si lay about 0.1 to 0.2 eV per atom above measured ones, but those of Pt's alloys with Cr or Fe (CrPt₃, FePt, FePt₃ and Fe₃Pt) lay about as far below.", "r²SCAN can give a metal moments that are too large, or that the real one lacks, and can choose the wrong order."], "structure": {"cell": {"a": 3.659, "b": 14.052, "c": 3.428}, "sites": [["Sc", "4i", 0, 0.1373, 0], ["Co", "4j", 0, 0.3007, 0.5], ["In", "2c", 0.5, 0, 0.5]], "relaxed_in": "r²SCAN", "before_relaxation": {"source": "a calculated one from the Alexandria database", "space_group": "Cmmm", "cell": {"a": 3.64, "b": 13.607, "c": 3.582}, "sites": [["Sc", "4i", 0, 0.1424, 0], ["Co", "4j", 0, 0.3002, 0.5], ["In", "2c", 0.5, 0, 0.5]]}}, "values": {"formation_energy_eV_per_atom": -0.34, "energy_above_hull_meV_per_atom": 52, "cohesive_energy_eV_per_atom": 4.32, "band_gap_eV": 0.0, "states_at_fermi_level_per_eV_per_atom": 0.41, "unenhanced_sommerfeld_coefficient_mJ_per_K2_per_mol_of_atoms": 0.97, "density_g_per_cm3": 6.08, "volume_Å3_per_atom": 17.63, "magnetic_order": "ferromagnetic", "kind_of_order_is_decided_in_this_method": true, "net_moment_μB_per_formula_unit": 1.82, "dimensions_of_bonding": 3, "is_polar": false, "nearest_neighbours_Å": {"Co–Co": 2.32, "Sc–Co": 2.65, "Co–In": 2.8}, "neighbours": {"Sc": "6 Co (4 at 2.65 and 2 at 2.86 Å), 4 In at 3.16 Å and 2 Sc at 3.43 Å", "Co": "2 Co at 2.32 Å (104° apart), 6 Sc (4 at 2.65 and 2 at 2.86 Å) and 1 In at 2.80 Å", "In": "2 Co at 2.80 Å (180° apart), 8 Sc at 3.16 Å and 2 In at 3.43 Å"}, "lowest_mixture_of_other_formulas": [{"formula": "Sc11Co4In9", "space_group": "Cmmm", "share_of_atoms": 0.533, "formation_energy_eV_per_atom": -0.494, "structure_is_from": "Alexandria"}, {"formula": "ScCo2", "space_group": "Fd-3m", "share_of_atoms": 0.467, "formation_energy_eV_per_atom": -0.275, "structure_is_from": "the Materials Project"}], "energy_above_that_mixture_meV_per_atom": 52}, "notes_on_the_results": {"notes": ["Another structure of this formula, one built by analogy with a form of Sc₂Ni₂In, in space group P4/mbm, lies 45 meV per atom above the crystal."]}, "run_times": {"relaxation_and_ground_state": ["The learned potential PET-OMat, first guess at the structure, which DFT may not use (5 atoms): 12 s on 4 vCPUs (AMD EPYC).", "r²SCAN single point, 14 runs: from 9 s (5 atoms, 100 k-points, spin-polarised) to 52 s (10 atoms, 270 k-points, spin-polarised, light settings) on 4 vCPUs (AMD EPYC), summing to 5.6 min.", "r²SCAN single point, 6 runs (spin-polarised): from 9 s (10 atoms, 288 k-points, light settings) to 23 s (20 atoms, 160 k-points, light settings) on 16 vCPUs (AMD EPYC), summing to 88 s.", "r²SCAN relaxation, 2 runs (5 atoms, spin-polarised): 15 s (448 k-points, 6 steps) and 17 s (1,024 k-points, 4 steps) on 16 vCPUs (AMD EPYC).", "r²SCAN relaxation, 3 runs (10 atoms, spin-polarised, 7 steps): from 1.7 min (240 k-points) to 2.2 min (540 k-points) on 16 vCPUs (AMD EPYC), summing to 5.9 min.", "r²SCAN single point (10 atoms, 540 k-points, spin-polarised): 39 s on 16 vCPUs (AMD EPYC).", "r²SCAN single point with band energies (5 atoms, 1,024 k-points, bands at 418 k-points, spin-polarised): 16 s on 16 vCPUs (AMD EPYC).", "Together these used 2.7 vCPU-hours."]}}